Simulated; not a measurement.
{"formula": "LaSb", "space_group": "Fm-3m", "property": "surface energy and work function", "of": {"face": "(1 1 1)", "termination": "half a plane of Sb, with La at 1.89 Å beneath it as cut"}, "method": {"name": "r²SCAN+rVV10 on a slab", "program": "dft", "known_error": "In our r²SCAN tests, work functions were 0.2 eV too low on average and up to 0.7 (37 faces of 16 crystals), and five elements' mean surface energies within 21% of measurement; compounds' are untested."}, "notes": ["The surface stress is rough: in our test on one face of a metal, it went from 0.8 to 1.9 N/m with the mesh and the thickness.", "The cut leaves half of one plane on each side, and a face that ends in a whole plane can have very different values.", "The cut breaks 16.2 La–Sb (3.27 Å) bonds per nm², for the two new faces together.", "The slab is bare and stoichiometric. A learned potential (PET-OMat) chose its cut and starting positions, from which r²SCAN+rVV10 relaxed it. A reconstruction may have been missed, and no other thickness was tried.", "The values leave out spin–orbit coupling."], "structure": {"cell": {"a": 6.532}, "sites": [["La", "4a", 0, 0, 0], ["Sb", "4b", 0.5, 0.5, 0.5]], "relaxed_in": "r²SCAN+rVV10", "starting_structure": "a measured one from the Crystallography Open Database", "slab": {"atoms": 16, "thickness_A": 15.1, "surface_cell": {"a": 4.62, "b": 8.0, "gamma": 90.0}}}, "values": {"surface_energy_J_per_m2": 1.45, "work_function_eV": 4.83, "tensile_surface_stress_averaged_over_directions_N_per_m": -0.4, "outer_atoms_move_out_from_slab_middle_A": {"Sb": -0.22}}, "ground_state": {"method": "r²SCAN+rVV10", "program": "dft", "energy_above_hull_meV_per_atom": 0, "magnetic_order": "none"}, "notes_on_the_results": {"notes": ["Another cut of this face gives 1.43 J/m².", "The remaining notes are on the crystal's structure and ground state.", "Spin–orbit coupling takes the ground state's density of states at the Fermi level from 0.07 to 0.10 per eV per atom."]}, "run_times": {"this_property": ["The learned potential PET-OMat, first guess at the structure, which DFT may not use (2 atoms): 10 s on 4 vCPUs (AMD EPYC).", "The learned potential PET-OMat, screening and relaxations of candidate slabs, 3 runs (at most 112 atoms): from 17 s (1 face) to 32 s (8 faces) on 16 vCPUs, summing to 69 s.", "r²SCAN+rVV10 relaxation in a fixed cell, 5 runs (cell with vacuum): from 12 s (10 atoms, 64 k-points, 4 steps) to 40 s (28 atoms, 24 k-points, 4 steps) on 16 vCPUs (AMD EPYC), summing to 2.0 min.", "r²SCAN+rVV10 single point, 5 runs: from 23 s (2 atoms, 2,880 k-points) to 57 s (4 atoms, 1,566 k-points) on 4 vCPUs (AMD EPYC), summing to 3.4 min.", "r²SCAN+rVV10 single point, 4 runs (cell with vacuum): from 24 s (16 atoms, 84 k-points) to 51 s (28 atoms, 54 k-points) on 16 vCPUs (AMD EPYC), summing to 2.1 min.", "r²SCAN+rVV10 single point with band energies, 2 runs (cell with vacuum): 41 s (16 atoms, 84 k-points, bands at 22 k-points) and 71 s (28 atoms, 54 k-points, bands at 14 k-points) on 16 vCPUs (AMD EPYC).", "Together these used 2.1 vCPU-hours.", "These runs were for 5 cuts of its faces together."]}}